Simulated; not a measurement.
{"formula": "ZnNiF4", "space_group": "P-1", "property": "phonon spectrum", "method": {"name": "harmonic phonons by finite displacements in r²SCAN+U", "program": "The DFT code for the forces and phonopy 4.13 for the interpolation, with our own scripts for the force constants and sums", "known_error": "In our tests of r²SCAN on magnetic insulators, mostly with a U, the highest optical frequency at Γ, without any longitudinal shift, was typically 1% from the measured one and at worst 35% (17 crystals), and the entropy, which lacks the spins' part, up to 22% too low (4)."}, "notes": ["The force constants are from frozen waves at 8 distinct wavevectors, on a superlattice that is at least 9 Å across.", "The LO–TO splitting is from Born charges and ε∞ found by perturbation theory with PBEsol+U, on the crystal as relaxed in PBEsol+U, with a U of 6.2 eV on Ni, so the longitudinal modes and the highest frequency are less sure than the rest.", "The optical frequencies at Γ are without the shift of the longitudinal modes.", "On a superlattice under 10 Å across the displacements may be off by 5% or more, since it has few of the long waves on which they rest.", "The sums over the modes are given whether or not the crystal survives to each temperature, and leave out anharmonicity, thermal expansion and the spins' part.", "An instability between the calculated wavevectors could be missed, as could a weak one to a uniform strain.", "The Debye temperature is that of a Debye spectrum with the same mean frequency, and can lie far from the usual one, which rests on the sound waves.", "The dispersion's lines are in the reciprocal axes of the conventional cell, and run from Γ up to the wave that doubles the primitive cell. A point with * is interpolated, which is least sure for the lowest branches, and can make a real mode imaginary. At ζ = 0 the longitudinal modes have their shift for that direction. On a superlattice under 10 Å across, a low mode with * can be off by half or more, as one was in our test of HfVGe.", "Wavevectors q are in the reciprocal axes of the conventional cell.", "The remaining notes are on the crystal's structure and ground state.", "In our tests on five chlorides and bromides, the gap in r²SCAN with a U was up to 1.5 eV too narrow. We have tested no fluoride, whose gap may be several eV too narrow.", "r²SCAN+U can choose the wrong magnetic order, or give one to a crystal that really has none."], "values": {"has_imaginary_modes": false, "highest_frequency_cm-1": 609, "optical_frequencies_at_gamma_cm-1": [96, 111, 119, 127, 137, 151, 156, 166, 179, 196, 201, 204, 212, 232, 234, 240, 253, 263, 274, 274, 293, 321, 341, 351, 367, 370, 405, 420, 422, 515, 533, 558, 559], "highest_longitudinal_frequency_at_gamma_cm-1": 609, "frequencies_at_zone_boundary_cm-1": {"q = (0, 1/2, 0)": [58, 81, 88, 94, 111, 119, 128, 144, 151, 163, 168, 187, 197, 202, 212, 213, 221, 235, 246, 261, 264, 275, 282, 321, 340, 346, 352, 370, 409, 409, 413, 423, 521, 545, 549, 571], "q = (0, 0, 1/2)": [65, 65, 78, 91, 111, 118, 131, 144, 150, 155, 171, 182, 184, 199, 203, 223, 228, 229, 235, 256, 262, 274, 293, 297, 319, 341, 356, 366, 381, 407, 430, 435, 515, 548, 566, 608], "q = (1/2, 1/2, 1/2)": [65, 98, 101, 113, 116, 128, 132, 135, 139, 154, 158, 168, 184, 191, 208, 223, 230, 243, 257, 258, 277, 287, 300, 321, 335, 344, 355, 365, 369, 410, 422, 427, 516, 540, 563, 566], "q = (1/2, 0, 0)": [72, 77, 88, 94, 112, 113, 142, 150, 151, 167, 168, 176, 177, 194, 209, 216, 227, 239, 250, 255, 282, 287, 299, 302, 317, 336, 347, 362, 378, 411, 418, 430, 511, 538, 574, 588], "q = (1/2, 1/2, 0)": [74, 80, 102, 106, 119, 125, 128, 157, 157, 162, 163, 167, 192, 198, 206, 210, 236, 246, 250, 254, 262, 286, 303, 305, 336, 338, 349, 359, 392, 410, 413, 415, 503, 546, 559, 591], "q = (1/2, 0, 1/2)": [78, 79, 100, 111, 112, 116, 123, 134, 142, 152, 153, 171, 199, 200, 209, 223, 224, 237, 239, 249, 250, 278, 279, 309, 341, 345, 351, 367, 375, 397, 437, 449, 518, 542, 570, 574], "q = (0, 1/2, 1/2)": [83, 84, 89, 97, 108, 119, 121, 127, 162, 166, 176, 176, 184, 209, 219, 227, 231, 236, 251, 253, 278, 284, 300, 321, 328, 331, 352, 367, 379, 390, 419, 438, 506, 546, 561, 590]}, "dispersion_cm-1": {"(ζ, 0, 0)": {"ζ = 0": [0, 0, 0, 96, 117, 122, 127, 137, 156, 166, 166, 183, 196, 201, 204, 230, 232, 234, 253, 256, 274, 274, 292, 302, 321, 341, 356, 370, 381, 409, 422, 425, 532, 533, 558, 590], "ζ = 1/4*": [43, 50, 86, 104, 106, 115, 118, 138, 155, 165, 170, 183, 190, 200, 204, 226, 231, 239, 247, 261, 274, 282, 288, 302, 320, 343, 348, 368, 379, 412, 415, 429, 519, 537, 567, 589], "ζ = 1/2": [72, 77, 88, 94, 112, 113, 142, 150, 151, 167, 168, 176, 177, 194, 209, 216, 227, 239, 250, 255, 282, 287, 299, 302, 317, 336, 347, 362, 378, 411, 418, 430, 511, 538, 574, 588]}, "(0, ζ, 0)": {"ζ = 0": [0, 0, 0, 96, 111, 119, 127, 145, 156, 161, 166, 180, 196, 204, 205, 213, 232, 235, 240, 253, 263, 274, 280, 321, 341, 344, 351, 370, 403, 419, 422, 429, 522, 533, 558, 569], "ζ = 1/4*": [38, 43, 71, 103, 108, 114, 130, 136, 156, 169, 174, 182, 190, 199, 207, 217, 231, 234, 239, 257, 268, 272, 279, 321, 339, 349, 350, 371, 406, 415, 418, 426, 522, 538, 555, 570], "ζ = 1/2": [58, 81, 88, 94, 111, 119, 128, 144, 151, 163, 168, 187, 197, 202, 212, 213, 221, 235, 246, 261, 264, 275, 282, 321, 340, 346, 352, 370, 409, 409, 413, 423, 521, 545, 549, 571]}, "(0, 0, ζ)": {"ζ = 0": [0, 0, 0, 96, 114, 123, 127, 137, 156, 166, 167, 186, 196, 203, 204, 215, 232, 235, 253, 260, 269, 274, 277, 296, 321, 341, 362, 369, 370, 405, 422, 437, 533, 546, 558, 597], "ζ = 1/4*": [36, 48, 90, 93, 106, 118, 124, 136, 143, 161, 175, 179, 188, 197, 207, 218, 230, 246, 249, 253, 256, 276, 288, 291, 325, 348, 355, 362, 373, 412, 428, 431, 525, 541, 567, 602], "ζ = 1/2": [65, 65, 78, 91, 111, 118, 131, 144, 150, 155, 171, 182, 184, 199, 203, 223, 228, 229, 235, 256, 262, 274, 293, 297, 319, 341, 356, 366, 381, 407, 430, 435, 515, 548, 566, 608]}}, "density_of_states": {"bin_width_cm-1": 40, "percent_of_modes": [0, 4, 11, 11, 11, 11, 11, 6, 9, 6, 7, 1, 2, 4, 4, 0]}, "mean_frequency_cm-1": 268, "mean_frequency_by_element_cm-1": {"Zn": 186, "Ni": 216, "F": 302}, "debye_temperature_of_the_mean_frequency_K": 514, "widest_gap_cm-1": 44, "branch_groups": [{"branches": 32, "range_cm-1": [0, 459], "kinetic_energy_percent": {"F": 64, "Zn": 18, "Ni": 18}}, {"branches": 4, "range_cm-1": [503, 609], "kinetic_energy_percent": {"F": 86}}], "zero_point_energy_meV_per_atom": 49.9, "vibrational_free_energy_meV_per_atom": {"50 K": 50, "100 K": 48, "200 K": 36, "298 K": 15, "600 K": -89, "1000 K": -284}, "vibrational_entropy_J_per_K_mol_atoms": {"50 K": 1.7, "100 K": 6.4, "200 K": 16.5, "298 K": 24.4, "600 K": 40.3, "1000 K": 52.7}, "isochoric_heat_capacity_J_per_K_mol_atoms": {"50 K": 3.9, "100 K": 10.5, "200 K": 18.2, "298 K": 21.3, "600 K": 23.9, "1000 K": 24.6}, "isochoric_specific_heat_at_298_K_J_per_g_K": 0.638, "mean_on_site_force_constant_N_per_m": {"Zn": 181, "Ni": 218, "F": 124}, "rms_displacement_along_one_axis_at_298_K_Å": {"Zn": 0.092, "Ni": 0.087, "F": 0.107}, "rms_displacement_along_one_axis_at_0_K_Å": {"Zn": 0.044, "Ni": 0.043, "F": 0.062}, "rms_displacement_by_axis_at_298_K_Å": {"Zn": {"a": 0.091, "b": 0.096, "c": 0.083}, "Ni": {"a": 0.084, "b": 0.094, "c": 0.081}, "F": {"a": 0.107, "b": 0.105, "c": 0.102}}}, "structure": {"cell": {"a": 4.914, "b": 5.459, "c": 5.611, "alpha": 71.86, "beta": 71.67, "gamma": 90.05}, "sites": [["Zn", "2i", 0.2469, 0.682, 0.5204], ["Ni", "1a", 0, 0, 0], ["Ni", "1e", 0.5, 0.5, 0], ["F", "2i", 0.1754, 0.4412, 0.3162], ["F", "2i", 0.1882, 0.9725, 0.2565], ["F", "2i", 0.2881, 0.786, 0.8165], ["F", "2i", 0.331, 0.3274, 0.7678]], "relaxed_in": "r²SCAN+U (U = 2.4 eV on Ni)", "starting_structure": "a calculated one from the Alexandria database"}, "ground_state": {"method": "r²SCAN+U", "program": "dft", "energy_above_hull_meV_per_atom": 93, "magnetic_order": "antiferromagnetic"}, "notes_on_the_results": {"notes": ["The zone's boundary is listed only where a wave doubles the cell. The softest mode there has 51% of its kinetic energy on Zn, 27% on F and 22% on Ni.", "The forces are those of its calculated antiferromagnetic order at 0 K."]}, "run_times": {"this_property": ["r²SCAN+U single point, 180 runs (spin-polarised): from 10 s (24 atoms, 48 k-points) to 76 s (48 atoms, 24 k-points) on 16 vCPUs, summing to 1.9 h.", "PBEsol+U single point (24 atoms, 36 k-points, spin-polarised): 29 s on 4 vCPUs (Intel Xeon).", "PBEsol+U single point (24 atoms, 144 k-points, spin-polarised): 29 s on 16 vCPUs (Intel Xeon).", "PBEsol+U relaxation (24 atoms, 36 k-points, spin-polarised, 6 steps): 11 s on 16 vCPUs (AMD EPYC).", "PBEsol+U single point with band energies, 3 runs (24 atoms, 144 k-points, spin-polarised): from 24 s (bands at 145 k-points) to 31 s (bands at 30 k-points) on 16 vCPUs, summing to 81 s.", "PBEsol+U DFPT permittivity and Born charges with their ground state (24 atoms, 36 k-points, further k-points of its own for the field's response, spin-polarised): 93 s on 16 vCPUs (Intel Xeon).", "phonopy, phonon spectrum and thermal properties from given force constants (12 atoms): 5 s on 4 vCPUs (AMD EPYC).", "phonopy, phonon density of states from given force constants (12 atoms): 4 s on 4 vCPUs (AMD EPYC).", "phonopy, phonon dispersion from given force constants (12 atoms): 2 s on 4 vCPUs (AMD EPYC).", "Together these used 32 vCPU-hours."]}}